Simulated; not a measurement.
{"formula": "Zr6ZnTe2", "space_group": "P-62m", "property": "electric field gradients and quadrupole couplings", "method": {"name": "r²SCAN", "program": "dft", "known_error": "In our tests on 74 crystals, 83 quadrupole couplings of various elements lay typically 10% from the measured ones, and within 25% four times in five, though small ones can be far off."}, "notes": ["The gradients are for atoms at rest. Vzz is the tensor's principal value of largest size. A coupling is the size of eQVzz/h, for the isotope's tabulated quadrupole moment Q (Stone, IAEA, INDC(NDS)-0833, 2021). A site's number counts its element's sites in the structure's order.", "Spin–orbit coupling is left out, which can move the gradients at and beside Te. In our tests it moved some heavy elements' by next to nothing, and Bi's in Bi₂Se₃ by over half."], "caution": "Some of these results are doubtful; see the notes after them.", "values": {"sites": {"Zr1": {"Vzz_1e21_V_per_m2": -10.1, "asymmetry": 0.4, "isotope": "91Zr", "quadrupole_coupling_size_MHz": 42.9, "highest_NQR_line_MHz": 12.5}, "Zr2": {"Vzz_1e21_V_per_m2": 2.87, "asymmetry": 0.8, "isotope": "91Zr", "quadrupole_coupling_size_MHz": 12.2, "highest_NQR_line_MHz": 3.33}, "Zn": {"Vzz_1e21_V_per_m2": -5.25, "asymmetry": 0.0, "Vzz_axis": "along c", "isotope": "67Zn", "quadrupole_coupling_size_MHz": 15.5, "highest_NQR_line_MHz": 4.65}, "Te": {"Vzz_1e21_V_per_m2": -1.27, "asymmetry": 0.0}}}, "structure": {"cell": {"a": 7.613, "c": 3.915}, "sites": [["Zr", "3f", 0.4078, 0, 0], ["Zr", "3g", 0.7577, 0, 0.5], ["Zn", "1a", 0, 0, 0], ["Te", "2d", "1/3", "2/3", 0.5]], "relaxed_in": "r²SCAN", "starting_structure": "a calculated one from the Alexandria database"}, "ground_state": {"method": "r²SCAN", "program": "dft", "energy_above_hull_meV_per_atom": 0, "magnetic_order": "none"}, "notes_on_the_results": {"notes": ["At Zr1, Zr2 and Te, a coarser mesh of k-points may change the gradient by up to a quarter, or by 0.04 × 10²¹ V/m² where it is small.", "Where the asymmetry is near 1, Vzz's sign and axis say little."]}, "run_times": {"this_property": ["r²SCAN single point with electric field gradients (9 atoms, 2,541 k-points): 25 s on 16 vCPUs (AMD EPYC).", "r²SCAN single point with electric field gradients (9 atoms, 1,296 k-points): 52 s on 4 vCPUs (AMD EPYC).", "Together these used 10 vCPU-minutes."]}}